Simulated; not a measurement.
{"fragment": "SiH3Cl", "formula": "SiH3Cl", "covered_by": "CO*, 12 in the cell, or 9.6 a nm²", "face": "tetragonal WSi₂(112)", "about": "Part of a network of reactions for the thermal atomic layer deposition of WSi2 on itself. The slab was cut from the crystal at rev-vdW-DF2's lattice (a = 3.226, c = 7.858 Å), and is 8.4 Å thick, with its lowest 57% of atoms held and Si outermost. In rev-vdW-DF2 it had the lowest surface energy of 19 endings of 9 low-index faces that aren't polar, each in its smallest cell, at chemical potentials midway between those of the film's equilibria with its two neighbouring solids. In rev-vdW-DF2's tests of this slab with Cl, CO and an adatom, a finer k-mesh than the energies' moved an energy of adsorption by up to 0.005 eV (0.3%), a wider cell (where the site was the same) by 0.04 eV (2.4%), and more held layers by 0.09 eV (5.5%), where the percentages are of those energies' mean size. Its outer atoms shift off their symmetric places, in patterns that lie within 0.02 eV a cell of one another. The film is taken to be this form of the crystal, though it may grow in another, or be amorphous.", "method": "Plane-wave PAW DFT in our DFT code. rev-vdW-DF2 made the structures and vibrations, from starts that learned potentials proposed, and r²SCAN+rVV10, optB88-vdW and RPBE are single points on those structures. optB88-vdW is close kin to rev-vdW-DF2, so their agreement shows little. RPBE has no dispersion, so it binds large fragments too weakly, to the slab and to each other. A star marks what is adsorbed. Energies are electronic, with no zero-point energy unless they say so. PET-MAD ran with D3 dispersion. The slab is W24Si60, with its lowest 48 atoms held, in a cell of 1.24 nm² by 27.5 Å, with a dipole correction. Its k-mesh is 2×2 shifted for structures and 3×3 for energies, which are extrapolated from a Gaussian smearing of 0.2 eV. Each energy had a search for lower electronic states. rev-vdW-DF2's also tested for a magnet, and the other methods have spin only where it found one. In a bond or a structure the slab's atoms are marked (s) and the layer's (l), and z is from the slab's highest atom under the layer alone. Atoms count as bonded within 1.22 times the sum of their covalent radii plus 0.1 Å, and hollows of different stacking aren't told apart. Wavenumbers are with the slab held still, so by the reduced mass the stretch of a bond to one of its atoms is too low, by up to about half where that atom is much the lighter. The layer is held still too, so the stretch of a heavy atom's bond to one of its light atoms can be several times too low. The layer's copies are spectators, and whatever the equation names is added to them. Every structure has that same count, which stay whole on the slab but are arranged anew, and its energy is taken against the layer alone, as its own search arranged it, which needn't be the lowest way. What is added can squeeze the spectators into the rest of a small cell, which can cost more than on a wide face at this coverage. Only a metal atom that is added, bare or in a complex, may bond to spectators, and not if one of its ligands is their like. Any other bond to one counts as another species, and so as another step. Whether such a layer would form, or last at a process's temperature, isn't tested here.", "the_layer_alone_in_rev-vdW-DF2": {"copies_by_their_bonds": {"C to 2 Si": 5, "C to 1 W": 3, "C to 1 Si and 1 W": 3, "C to 1 Si": 1}, "it_rebuilds_the_face": "It moves atoms of the slab by up to about 1.7 Å."}, "known_errors": ["Against 9 binding energies of H, O and small molecules on Ru, Rh and Ir, derived from measurements, the mean absolute error was 0.33 eV (29% of the mean size) in rev-vdW-DF2, 0.49 (43%) in r²SCAN+rVV10, 0.33 (29%) in optB88-vdW and 0.29 (25%) in RPBE. In rev-vdW-DF2, all of them were too strong. RPBE's error is mostly that of NH₃ and two alkanes, which it binds too weakly or not at all. In rev-vdW-DF2, 7 differences between them of over 0.2 eV (0.61 on average) were 25% off, and 100% had the right sign. So rev-vdW-DF2 missed our pass mark (0.2 eV and 25%, with differences under 50% off and 85% right in sign). Trends between faces are barely tested. No measured case had a halogen, a precursor or a large ligand, or was on Mo or a compound.", "That check is of clean faces. Among spectators only two values were checked, water's binding among O on Ru and CO's barrier to burning among O on Rh (with 0.44 of a layer, against the measured 0.5), and the mean absolute error was 0.18 eV (20% of the mean size) in rev-vdW-DF2, 0.33 (37%) in r²SCAN+rVV10, 0.18 (21%) in optB88-vdW and 0.27 (30%) in RPBE. These are too few for a pass.", "A lower arrangement may exist. A fragment that is no step's reactant has seldom had such a start.", "Of 161 random states and tops on covered faces, a search twice as long from another seed found one lower by over 0.1 eV for 29 (18%), by 1.12 eV at most, and only a higher one for 25. It found one for 1 of the 2 that had none.", "In 14 random cases with no spin in the narrower cells, VASP's r²SCAN+rVV10 gave the saddles' heights over their two ends within 0.008 eV of this program's on average (1.0% of their mean size), and 0.04 eV at worst."], "search": "The learned potential PET-MAD relaxed 112 starts, and then 64 changes to the lowest. The starts brought the free molecule down onto the layer or into a hole in it, or took its poses from the clean face, so a lower form may lie behind a barrier. Some were set aside, as two spectators came within bonding distance (23 starts); one of the slab's atoms left its site (17 starts). Another learned potential relaxed the lowest again. DFT relaxed 5 of the proposed structures.", "reaction": "SiH3Cl(g) → SiH3Cl*", "its_energy_eV": {"covered": {"rev-vdW-DF2": -0.36, "r²SCAN+rVV10": -0.4, "optB88-vdW": -0.46, "RPBE": 0.52, "range": "0.98 eV, 225% of their mean size (0.10 eV without RPBE)", "signs": "differ, but only by RPBE's"}, "clean": {"rev-vdW-DF2": -0.34, "r²SCAN+rVV10": -0.35, "optB88-vdW": -0.39, "RPBE": 0.14}}, "rise_from_the_clean_face_eV": {"rev-vdW-DF2": -0.02, "r²SCAN+rVV10": -0.05, "optB88-vdW": -0.07, "RPBE": 0.38, "range": "0.45 eV, 346% of their mean size (0.05 eV without RPBE)", "signs": "differ, but only by RPBE's"}, "in_rev-vdW-DF2": {"bonded": "it lies clear of the slab", "bonded_on_the_clean_face": "no bond to the slab", "bonds_to_the_slab_Å": "none, and the nearest contact is 2.72 Å", "own_bonds_Å": {"Si1–H2": 1.48, "Si1–H3": 1.5, "Si1–H4": 1.49, "Si1–Cl5": 2.07}, "bader_charge_e": 0.05, "bader_charges_e": {"Si1": 2.69, "H2": -0.62, "H3": -0.65, "H4": -0.63, "Cl5": -0.73}, "work_function_eV": {"the_layer_alone": 6.08, "with_it": 5.88}, "wavenumbers_cm-1": "49 54 61 74 107 275 523 635 680 914 920 925 2067 2196 2222", "to_the_nearest_spectators_Å": ["H4–O(l) 3.17", "Si1–O(l) 3.19", "Cl5–O(l) 3.23"], "structure_Å": "Si1 0.00 0.00 3.08; H2 -0.64 -0.92 4.04; H3 -0.34 -0.40 1.67; H4 -0.40 1.41 3.30; Cl5 2.05 -0.19 3.27; O(l) -1.62 3.96 1.85; O(l) 1.14 1.90 0.79; O(l) 4.40 1.22 1.56"}, "doubts": ["Some of these results are doubtful; see the notes after them."], "notes_on_the_results": {"doubts": ["SiH3Cl*, with the layer, moves an atom of the slab by about 1.62 Å, so it doesn't simply lie on the face as that was cut.", "In rev-vdW-DF2 3 of 5 starts of SiH3Cl* didn't stay as they were. The lowest of those bonded to a spectator, or changed or pushed off one, 0.87 eV below the given state, which may be short-lived.", "The layer itself may not last. In rev-vdW-DF2 a structure of it in which one of the slab's atoms left its site lay 1.03 eV lower, and was set aside."]}, "run_times": ["a search for a fragment's layers with the learned potential PET-MAD (140 atoms): 8,206 s on 16 vCPUs (AMD EPYC).", "anneals by molecular dynamics, and relaxations with a learned potential, and not DFT (108 atoms): 87 s on one shared H100.", "relaxations with a learned potential, and not DFT, 2 runs (108 to 113 atoms): 2 to 3 s each on one shared H100.", "rev-vdW-DF2 relaxation of a slab in our DFT code, 10 runs (108 to 113 atoms): 245 to 537 s each on 16 vCPUs (AMD EPYC, Intel Xeon).", "rev-vdW-DF2 single point on a slab in our DFT code, with a search for lower electronic states, 6 runs (108 to 113 atoms): 23 to 441 s each on 16 vCPUs (AMD EPYC, Intel Xeon).", "a search for a fragment's poses with the learned potential PET-MAD (89 atoms): 133 s on 16 vCPUs (AMD EPYC).", "a search for a fragment's poses among spectators with the learned potential PET-MAD (113 atoms): 941 s on 16 vCPUs (Intel Xeon).", "r²SCAN+rVV10 single point on a slab in our DFT code, with a search for lower electronic states, 3 runs (108 to 113 atoms): 109 to 241 s each on 16 vCPUs (AMD EPYC, Intel Xeon).", "optB88-vdW single point on a slab in our DFT code, with a search for lower electronic states, 3 runs (108 to 113 atoms): 69 to 83 s each on 16 vCPUs (Intel Xeon).", "RPBE single point on a slab in our DFT code, with a search for lower electronic states, 3 runs (108 to 113 atoms): 44 to 72 s each on 16 vCPUs (AMD EPYC, Intel Xeon).", "rev-vdW-DF2 force constants of an adsorbate by finite differences in our DFT code (113 atoms): 317 s on 16 vCPUs (AMD EPYC)."]}